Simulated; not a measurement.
{"formula": "Mn2AgZn9", "space_group": "P4/mmm", "property": "electric field gradients and quadrupole couplings", "method": {"name": "r²SCAN", "program": "dft", "known_error": "In our tests on 74 crystals, none a known magnet or with a U, 83 quadrupole couplings lay typically 10% from the measured ones, but small ones can be far off, and in four salts with nearly degenerate d orbitals Fe's Mössbauer splittings were mostly 1.6 to 3 times too large."}, "notes": ["The gradients are for atoms at rest. Vzz is the tensor's principal value of largest size. A coupling is the size of eQVzz/h, for the isotope's tabulated quadrupole moment Q (Stone, IAEA, INDC(NDS)-0833, 2021). A site's number counts its element's sites in the structure's order.", "At Ag, Zn1, Zn2, Zn3 and Zn4, a coarser mesh of k-points may change the gradient by up to a quarter, or by 0.04 × 10²¹ V/m² where it is small.", "The gradients are those of the magnetic state, whose order, uneven filling of the orbitals or slight distortion can give a site a gradient or an asymmetry that the structure's symmetry forbids. Where it makes a site's atoms differ, the largest is given. An NQR line leaves out the hyperfine field of that order, which would split it.", "The remaining notes are on the crystal's structure and ground state.", "r²SCAN can give a metal moments that are too large, or that the real one lacks, and can choose the wrong order."], "caution": "Some of these results are doubtful; see the notes after them.", "values": {"sites": {"Mn": {"Vzz_1e21_V_per_m2": 0.75, "asymmetry": 0.0, "Vzz_axis": "along c", "isotope": "55Mn", "quadrupole_coupling_size_MHz": 5.99, "highest_NQR_line_MHz": 1.8}, "Ag": {"Vzz_1e21_V_per_m2": -1.52, "asymmetry": 0.0}, "Zn1": {"Vzz_1e21_V_per_m2": 0.87, "asymmetry": 0.0, "isotope": "67Zn", "quadrupole_coupling_size_MHz": 2.56, "highest_NQR_line_MHz": 0.768}, "Zn2": {"Vzz_1e21_V_per_m2": 2.56, "asymmetry": 0.72, "isotope": "67Zn", "quadrupole_coupling_size_MHz": 7.56, "highest_NQR_line_MHz": 2.09}, "Zn3": {"Vzz_1e21_V_per_m2": 3.02, "asymmetry": 0.0, "isotope": "67Zn", "quadrupole_coupling_size_MHz": 8.91, "highest_NQR_line_MHz": 2.67}, "Zn4": {"Vzz_1e21_V_per_m2": 0.96, "asymmetry": 0.07, "isotope": "67Zn", "quadrupole_coupling_size_MHz": 2.82, "highest_NQR_line_MHz": 0.846}}}, "structure": {"cell": {"a": 3.849, "c": 11.517}, "sites": [["Mn", "2g", 0, 0, 0.3388], ["Ag", "1a", 0, 0, 0], ["Zn", "1c", 0.5, 0.5, 0], ["Zn", "2e", 0, 0.5, 0.5], ["Zn", "2h", 0.5, 0.5, 0.3306], ["Zn", "4i", 0, 0.5, 0.1735]], "relaxed_in": "r²SCAN", "starting_structure": "a calculated one from the Alexandria database"}, "ground_state": {"method": "r²SCAN", "program": "dft", "energy_above_hull_meV_per_atom": 15, "magnetic_order": "antiferromagnetic"}, "notes_on_the_results": {"notes": ["At Mn, a coarser mesh of k-points changes the gradient by 8%.", "By Löwdin's projections, Mn's d orbitals hold 5.88 electrons, and dxy + dx²−y² − (dxz + dyz)/2 − dz² is +0.08, with z along the axis of Vzz. These counts move charge from anions to cations, so they compare only between sites with like neighbours, and to about 0.03 electron. A positive imbalance makes Vzz more positive, but uneven p orbitals, which aren't counted, often outweigh it.", "The remaining notes are on the crystal's structure and ground state.", "Against the structure on which the magnetic orders were first compared, the lowest one's relaxation strains the crystal by up to 3.3%."]}, "run_times": {"this_property": ["r²SCAN single point with electric field gradients, 2 runs (24 atoms, spin-polarised): 31 s (294 k-points) and 57 s (576 k-points) on 16 vCPUs (AMD EPYC).", "r²SCAN single point (24 atoms, 294 k-points, spin-polarised): 49 s on 16 vCPUs (AMD EPYC).", "Together these used 37 vCPU-minutes."]}}